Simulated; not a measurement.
{"formula": "GdCrTeO6", "space_group": "P-31c", "property": "Mössbauer parameters", "of": {"nucleus": "155Gd"}, "method": {"name": "r²SCAN", "program": "dft", "known_error": "In our tests its isomer shifts missed 17 measured ones by 0.02 mm/s on average, of a range of 0.7."}, "notes": ["The parameters are for atoms at rest. Velocities are for the γ ray of 86.5 keV. They are calculated without the U, on the structure and in the magnetic order that r²SCAN+U gave. The coupling is eQVzz, for the ground level's tabulated quadrupole moment Q of +1270 mb (Stone, IAEA, INDC(NDS)-0833, 2021).", "The isomer shift is against a source in SmPd₃, from the density at the nucleus by a straight line that is fitted to the measured shifts of 17 sites. Thirteen of those sites are in closely related silicides, and none is in an oxide. In our tests on three metals, Vzz was 0.4 to 1.6 times the measured one.", "Spin–orbit coupling is left out, which can move the gradients at and beside Gd and Te. In our tests it moved some heavy elements' by next to nothing, and Bi's in Bi₂Se₃ by over half.", "The gradients are those of the magnetic state, whose order, uneven filling of the orbitals or slight distortion can give a site a gradient or an asymmetry that the structure's symmetry forbids.", "The remaining notes are on the crystal's structure and ground state.", "In our tests on oxides, the gap in r²SCAN with a U missed measured ones by 0.5 eV on average, and was about as often too wide as too narrow.", "r²SCAN+U can choose the wrong magnetic order, or give one to a crystal that really has none."], "caution": "The crystal's structure or ground state is in some doubt; see the notes after the results.", "values": {"sites": {"Gd": {"isomer_shift_mm_per_s": 0.55, "quadrupole_coupling_mm_per_s": -3.75, "Vzz_1e21_V_per_m2": -8.53, "asymmetry": 0.0, "Vzz_axis": "along c"}}}, "structure": {"cell": {"a": 5.137, "c": 9.899}, "sites": [["Gd", "2b", 0, 0, 0], ["Cr", "2c", "1/3", "2/3", 0.25], ["Te", "2d", "2/3", "1/3", 0.25], ["O", "12i", 0.0089, 0.3684, 0.6418]], "relaxed_in": "r²SCAN+U (U = 1 eV on Cr)", "starting_structure": "a calculated one from the Materials Project"}, "ground_state": {"method": "r²SCAN+U", "program": "dft", "energy_above_hull_meV_per_atom": 0, "magnetic_order": "antiferromagnetic"}, "notes_on_the_results": {"notes": ["No hyperfine field is given, since in our tests at Eu and Gd its contact part was 3 to 8 times the whole measured field.", "The remaining notes are on the crystal's structure and ground state.", "Learned potentials relaxed some other structures of this formula and put them higher, and DFT didn't calculate them, so one may still be lower."]}, "run_times": {"this_property": ["r²SCAN single point, 2 runs (36 atoms, spin-polarised): 18 s (24 k-points) and 32 s (90 k-points) on 16 vCPUs (AMD EPYC).", "r²SCAN single point with electric field gradients (36 atoms, 90 k-points, spin-polarised): 73 s on 16 vCPUs (AMD EPYC).", "Together these used 33 vCPU-minutes."]}}